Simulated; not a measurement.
{"formula": "ZrAgSn", "space_group": "P6_3mc", "property": "relaxed structure and formation energy", "method": {"name": "r²SCAN", "program": "dft", "known_error": "On alloys and other crystals with few anions or none in our tests, it missed measured formation enthalpies by 0.05 eV per atom and volumes by 1.5% on average. Its competing phases and elements may have used any of our builds. Put on one zero, their energies agreed within 0.13 meV per atom in nine of ten, but about one magnetic run in fifty ended in another state."}, "notes": ["A learned potential took the relaxation's first steps, and DFT finished it. No distortion of lower symmetry was looked for, except any that an order of spins or orbitals brings, so the crystal may be unstable against one.", "The values with spin–orbit coupling rest on a further run, with no atom moved. All the others leave it out.", "The hull is built from a list of measured and predicted phases of these elements, in the same method. Most of those were relaxed by a learned potential and then loosely by DFT, which in a few left the potential's cell as it was.", "In our tests the cohesive energies of 22 transition metals missed by 0.4 eV per atom on average, and a compound carries its elements' errors in proportion.", "The states at the Fermi level are averaged over about 0.1 eV.", "The formation energy is relative to ω-Zr (lower in r²SCAN than its usual form), fcc Ag and grey Sn.", "r²SCAN puts grey tin, the reference for Sn, about 0.1 eV per atom too far below white tin, the metal (against the real difference in Mehl et al., arXiv:2010.07168). So a metal's formation energy can be about 0.1 eV too high for each Sn atom, as our fit to measured intermetallics also finds, with a wide scatter. That changes its energy above the hull only where elemental Sn is a competing phase."], "structure": {"cell": {"a": 4.69, "c": 6.524}, "sites": [["Zr", "2a", 0, 0, 0], ["Ag", "2b", "1/3", "2/3", 0.2208], ["Sn", "2b", "1/3", "2/3", 0.7586]], "relaxed_in": "r²SCAN", "before_relaxation": {"source": "a guess, made by putting other elements into a known structure and scaling its cell", "space_group": "P6_3mc", "cell": {"a": 4.656, "c": 6.712}, "sites": [["Zr", "2a", 0, 0, 0], ["Ag", "2b", "1/3", "2/3", 0.1816], ["Sn", "2b", "1/3", "2/3", 0.7554]]}}, "values": {"formation_energy_eV_per_atom": -0.301, "energy_above_hull_meV_per_atom": 96, "cohesive_energy_eV_per_atom": 4.24, "band_gap_eV": 0.0, "states_at_fermi_level_per_eV_per_atom": 0.34, "unenhanced_sommerfeld_coefficient_mJ_per_K2_per_mol_of_atoms": 0.8, "density_g_per_cm3": 8.49, "volume_Å3_per_atom": 20.72, "magnetic_order": "none", "formation_energy_with_spin_orbit_eV_per_atom": -0.302, "band_gap_with_spin_orbit_eV": 0.0, "states_at_fermi_level_with_spin_orbit_per_eV_per_atom": 0.34, "dimensions_of_bonding": 3, "is_polar": true, "nearest_neighbours_Å": {"Ag–Sn": 2.72, "Zr–Ag": 3.07}, "neighbours": {"Zr": "6 Ag (3 at 3.07 and 3 at 3.26 Å), 6 Sn (3 at 3.13 and 3 at 3.19 Å) and 2 Zr at 3.26 Å", "Ag": "5 Sn (3 at 2.72, 1 at 3.02 and 1 at 3.51 Å) and 6 Zr (3 at 3.07 and 3 at 3.26 Å)", "Sn": "5 Ag (3 at 2.72, 1 at 3.02 and 1 at 3.51 Å) and 6 Zr (3 at 3.13 and 3 at 3.19 Å)"}, "lowest_mixture_of_other_formulas": [{"formula": "Zr5Sn4", "space_group": "P6_3/mcm", "share_of_atoms": 0.5, "formation_energy_eV_per_atom": -0.65, "structure_is_from": "the Materials Project"}, {"formula": "Ag", "share_of_atoms": 0.333}, {"formula": "ZrSn2", "space_group": "Fddd", "share_of_atoms": 0.167, "formation_energy_eV_per_atom": -0.434, "structure_is_from": "the Materials Project"}], "energy_above_that_mixture_meV_per_atom": 96}, "notes_on_the_results": {"notes": ["Another structure of this formula, one built by analogy with a form of ZrCuSn, in space group Pnma, lies 6 meV per atom below the crystal. That structure has a formation energy of −0.307 eV per atom and 20.8 Å³ per atom, and is listed with 12 atoms in its primitive cell. On its own mesh of k-points, that structure's gap is zero in r²SCAN.", "No lower state came from starting with parallel spins."]}, "run_times": {"relaxation_and_ground_state": ["The learned potential PET-MAD, first guess at the structure, which DFT may not use (6 atoms): 12 s on 4 vCPUs (Intel Xeon).", "r²SCAN single point, 5 runs (6 atoms): from 11 s (100 k-points, spin-polarised) to 22 s (968 k-points) on 4 vCPUs (Intel Xeon), summing to 84 s.", "r²SCAN relaxation (6 atoms, 384 k-points, 5 steps): 23 s on 4 vCPUs (Intel Xeon).", "r²SCAN single point with band energies (6 atoms, 486 k-points, bands at 152 k-points): 32 s on 4 vCPUs (Intel Xeon).", "r²SCAN single point with density of states (6 atoms, 180 k-points, 1,440-point k-mesh for the density of states): 19 s on 4 vCPUs (Intel Xeon).", "r²SCAN+SOC single point with density of states (6 atoms, 180 k-points, 1,440-point k-mesh for the density of states): 17 s on 16 vCPUs (Intel Xeon).", "Together these used 16 vCPU-minutes."]}}